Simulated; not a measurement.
{"formula": "Mg3MnO4", "space_group": "Pm-3m", "property": "band gap", "method": {"name": "HSE06, without phonons or spin–orbit coupling", "program": "dft", "known_error": "In our tests on eight chalcogenides of divalent manganese, HSE06 missed the measured gap by 0.3 eV on average, and was about 1 eV too narrow in the one oxide."}, "notes": ["Whether the gap is direct is judged in the zone of the magnetic cell, which is twice as large as the crystal's primitive cell and folds its bands.", "Excitations within a partly filled d shell can absorb light far below this gap.", "The remaining notes are on the crystal's structure and ground state.", "r²SCAN+U can choose the wrong magnetic order, or give one to a crystal that really has none."], "values": {"band_gap_eV": 3.55, "gap_type": "indirect", "least_direct_gap_eV": 3.74, "sizes_of_the_largest_moments_within_atomic_spheres_μB": {"Mn": 4.17}}, "structure": {"cell": {"a": 4.285}, "sites": [["Mg", "3c", 0, 0.5, 0.5], ["Mn", "1a", 0, 0, 0], ["O", "1b", 0.5, 0.5, 0.5], ["O", "3d", 0.5, 0, 0]], "relaxed_in": "r²SCAN+U (U = 1.7 eV on Mn)", "starting_structure": "a calculated one from the Materials Project"}, "ground_state": {"method": "r²SCAN+U", "program": "dft", "energy_above_hull_meV_per_atom": 31, "band_gap_eV": 2.76, "magnetic_order": "antiferromagnetic"}, "notes_on_the_results": {"notes": ["The remaining notes are on the crystal's structure and ground state.", "Another structure of this formula, one from the Materials Project in space group I4/mmm, lies 7 meV per atom below the crystal."]}, "run_times": {"this_property": ["HSE06 single point (16 atoms, 4×4×4 k-mesh, spin-polarised): 18 s on 16 vCPUs (AMD EPYC)."]}}